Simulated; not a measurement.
{"formula": "KCuPu2Te4", "space_group": "Cmcm", "property": "effective masses", "method": {"name": "r²SCAN+rVV10 without spin–orbit coupling or phonons, as the bare bands' conductivity masses, averaged over each edge's carriers at 300 K", "program": "The DFT code and BoltzTraP2 26.3.1", "known_error": "We have no test on magnets or on bands as narrow as its electrons', whose masses depend strongly on the functional, and whose real carriers often hop as small polarons."}, "notes": ["A carrier's mass is the harmonic mean over directions.", "The distance to the next band is the least at one k-point, among the states within 0.1 eV of the edge.", "The moments are held in their order, which a real crystal may have lost at 300 K. Another order, even of nearly the same energy, can halve or double a heavy mass.", "Values are capped at 50 mₑ. A heavier mass is only rough, and the interpolation's noise can make it far too light.", "In reality an actinide's 5f bands are much changed by spin–orbit coupling and by correlation, which are left out, so the figures for any edge that is made of them are only a rough guide.", "Coordinates of k are in the reciprocal axes of the conventional cell.", "The remaining notes are on the crystal's structure and ground state.", "A partly filled 5f shell has several states in r²SCAN, and a calculation can end in one that is up to 0.1 eV per atom above the lowest, with another gap and another ranking of the magnetic orders.", "r²SCAN+rVV10 can choose the wrong magnetic order, or give one to a crystal that really has none."], "caution": "Some of these results are doubtful; see the notes after them.", "structure": {"cell": {"a": 4.406, "b": 15.311, "c": 15.277}, "sites": [["K", "4c", 0, 0.1116, 0.25], ["Cu", "4c", 0, 0.8433, 0.25], ["Pu", "8f", 0, 0.3658, 0.0625], ["Te", "4a", 0, 0, 0], ["Te", "4c", 0, 0.4384, 0.25], ["Te", "8f", 0, 0.2659, 0.6174]], "relaxed_in": "r²SCAN+rVV10", "starting_structure": "a calculated one from the Alexandria database"}, "values": {"electron_mass_mₑ": 14, "electron_masses_by_direction_mₑ": {"along a": 9.0, "along c": 11, "along b": "over 50"}, "electron_density_of_states_mass_mₑ": 16, "effective_density_of_conduction_states_at_300_K_per_cm3": 1.6e+21, "conduction_bottom_at": "near k = (0.37, 0.16, 0.5)", "distance_to_the_next_conduction_band_of_its_spin_eV": 0.0, "hole_mass_mₑ": 0.91, "hole_masses_by_direction_mₑ": {"along c": 0.68, "along a": 1.0, "along b": 1.2}, "hole_density_of_states_mass_mₑ": 0.82, "effective_density_of_valence_states_at_300_K_per_cm3": 1.9e+19, "valence_top_at": "Γ", "distance_to_the_next_valence_band_of_its_spin_eV": 0.15}, "ground_state": {"method": "r²SCAN+rVV10", "program": "dft", "energy_above_hull_meV_per_atom": 9, "magnetic_order": "antiferromagnetic", "kind_of_order_is_decided_in_this_method": false}, "notes_on_the_results": {"notes": ["Electrons, whose edge lies at a point near k = (0.37, 0.16, 0.5): 9.04 mₑ along a, 10.9 along c and 80 along b, with a harmonic mean of 14.0. Their density-of-states mass, with all bands and valleys, is 16.1 mₑ. At the edge's own wavevector, the next band of its spin lies 0.06 eV higher. Among the states within 0.1 eV of the edge, that vertical distance falls to zero.", "HSE06 puts the conduction bottom at zone-boundary point k = (0, 1, 0), so the electrons' masses may differ from these.", "The gap of these bands, 0.43 eV, is well under HSE06's, 1.15, so their edges may be other states than the real ones, or have other shapes.", "The remaining notes are on the crystal's structure and ground state.", "The ground state's moments on plutonium are the spins alone, without the orbital moments that spin–orbit coupling brings. The real moments on plutonium, and their order, may be quite different, or they may vanish.", "The magnetic order is undecided, since the lowest states are too close to rank with confidence.", "In r²SCAN+rVV10, a gap as narrow as this crystal's is often half the real one, or less."]}, "run_times": {"this_property": ["r²SCAN+rVV10 single point with band energies, 6 runs (16 atoms, 80 k-points, spin-polarised): from 5.3 min (bands at 1 k-point) to 8.2 min (bands at 183 k-points) on 16 vCPUs, summing to 38 min.", "BoltzTraP2, band interpolation and Boltzmann transport (16 atoms, 22 bands, 330 irreducible k-points): 8 s on 4 vCPUs (AMD EPYC).", "Together these used 10 vCPU-hours."]}}